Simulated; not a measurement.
{"formula": "Fe7Ge4", "space_group": "Cmcm", "property": "magnetic ground state among collinear orders", "method": {"name": "r²SCAN", "program": "dft", "known_error": "On metals of V to Ni other than oxides and halides in our tests, it told rightly whether a magnet has a net moment or is an antiferromagnet in 82 of 96, made strong magnets' net moments 14% too large on average, and gave moments to 13 of 22 that have no magnetic order. Its competing phases and elements may have used any of our builds. Put on one zero, their energies agreed within 0.13 meV per atom in nine of ten, but about one magnetic run in fifty ended in another state."}, "notes": ["The moments are spins alone, and a site's is that within a sphere whose radius is about 0.4 of its atom's shortest bond.", "A label such as Fe1 counts that element's sites, in the structure's order.", "Moments that are too large can reverse the polarisation's sign, as they do in iron.", "r²SCAN puts the magnetic metals Cr, Fe and Co too low in energy beside many of their compounds, so one that has been made can seem unstable, most of all where that element is among its competing phases.", "In our tests r²SCAN made most magnetic metals' net moments too large, a few by over half. A weak moment can be several times too large, and even a large one may not be real."], "caution": "Some of these results are doubtful; see the notes after them.", "values": {"magnetic_order": "ferrimagnetic", "kind_of_order_is_decided_in_this_method": false, "net_moment_μB_per_formula_unit": 12.54, "magnetisation_T": 1.03, "site_moments_μB": {"Fe1": 2.8, "Fe2": -2.34, "Fe4": 2.59, "Fe3": 2.52, "Fe5": 2.42, "Ge1": -0.03, "Ge2": -0.07, "Ge3": -0.04}, "spin_polarisation_at_fermi_level_percent": -60, "list_of_orders": [{"order": "parallel spins", "energy_meV_per_magnetic_atom": 0}, {"order": "the ground state's order (spins opposed in none of the Fe–Fe pairs at 2.49 Å, none at 2.55 Å, 1/3 at 2.70 Å, none at 3.34 Å and none at 4.24 Å)", "energy_meV_per_magnetic_atom": 16.7}, {"order": "spins opposed in none of the Fe–Fe pairs at 2.49 Å, none at 2.55 Å, 1/3 at 2.70 Å, none at 3.34 Å and 2/3 at 4.24 Å", "energy_meV_per_magnetic_atom": 25}, {"order": "spins opposed in none of the Fe–Fe pairs at 2.49 Å, 1/3 at 2.55 Å, 1/3 at 2.70 Å, 2/3 at 3.34 Å and 2/3 at 4.24 Å", "energy_meV_per_magnetic_atom": 45}, {"order": "spins opposed in all of the Fe–Fe pairs at 2.49 Å, half at 2.55 Å, half at 2.70 Å, all at 3.34 Å and none at 4.24 Å", "energy_meV_per_magnetic_atom": 232}]}, "structure": {"cell": {"a": 8.165, "b": 13.901, "c": 4.994}, "sites": [["Fe", "4a", 0, 0, 0], ["Fe", "4b", 0, 0.5, 0], ["Fe", "4c", 0, 0.1629, 0.25], ["Fe", "8d", 0.25, 0.25, 0], ["Fe", "8g", 0.2315, 0.9115, 0.25], ["Ge", "4c", 0, 0.3404, 0.25], ["Ge", "4c", 0, 0.8046, 0.25], ["Ge", "8g", 0.2241, 0.5876, 0.25]], "relaxed_in": "r²SCAN", "starting_structure": "a calculated one from the Alexandria database"}, "ground_state": {"method": "r²SCAN", "program": "dft", "energy_above_hull_meV_per_atom": 92}, "notes_on_the_results": {"notes": ["By their coarse meshes of k-points, the list's energies can be several meV off.", "The polarisation is averaged over about 0.1 eV, and is negative since it favours the minority spin.", "The crystal's relaxation began in space group P6_3/mmc with 22 atoms in the primitive cell, and didn't keep that symmetry.", "The magnetic order is undecided, since the lowest states are too close to rank with confidence. One of them has a net moment of 17.0 μB per formula unit, and the values are for another. Spins are parallel out to 2.68 Å, and opposed in all of the Fe2–Fe5 pairs at 2.81 Å and in none of the Fe3–Fe5 pairs at 3.30 Å.", "This is the lowest state found from 14 collinear starts. The list's distances and energies, per Fe, are from rougher runs with fewer k-points, on the structure relaxed from parallel spins. With the two compared states relaxed and with the full k-points, this state lies 1.1 meV per Fe below parallel spins. The list leaves out further states, from +47 up.", "This order ends lower than in the list, after a relaxation that shifts atoms by up to 0.14 Å."]}}